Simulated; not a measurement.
{"formula": "Sr2MgRuO6", "space_group": "C2/m", "property": "Bader charges", "method": {"name": "r²SCAN, with Bader's analysis of the density", "program": "our DFT code", "known_error": "In our tests on over 100 crystals, our DFT code's and VASP's mean charges of an element differed by 0.01 e in the median, and by about 0.3 e at most, in perchlorates, where our DFT code's match a calculation with all the electrons."}, "notes": ["A Bader charge is not an oxidation state: in a salt it's usually smaller, and in an alloy it also counts how the atoms share the space.", "Our own script averages the atoms' charges, and gives any maximum of the density on a bond between two like atoms of a non-metal or metalloid to those atoms.", "Electrons between the atoms, as in an electride, count as an atom's unless the density has a maximum there.", "The remaining notes are on the crystal's structure and ground state.", "Without a U, r²SCAN can turn an insulating oxide or halide with moments into a metal.", "r²SCAN can give a metal moments that are too large, or that the real one lacks, and can choose the wrong order."], "caution": "The crystal's structure or ground state is in some doubt; see the notes after the results.", "values": {"mean_charges_e": {"Sr": 1.64, "Mg": 1.76, "Ru": 2.26, "O": -1.22}, "mean_basin_volumes_Å3": {"Sr": 15.7, "Mg": 4.3, "Ru": 9.0, "O": 12.7}}, "structure": {"cell": {"a": 9.608, "b": 5.546, "c": 5.578, "beta": 125.43}, "sites": [["Sr", "4i", 0.25, 0, 0.7489], ["Mg", "2a", 0, 0, 0], ["Ru", "2d", 0, 0.5, 0.5], ["O", "4i", 0.2581, 0, 0.2191], ["O", "8j", 0.0201, 0.2575, 0.2788]], "relaxed_in": "r²SCAN", "starting_structure": "a calculated one from the Alexandria database"}, "ground_state": {"method": "r²SCAN", "program": "our DFT code", "energy_above_hull_meV_per_atom": 0, "magnetic_order": "ferromagnetic"}, "notes_on_the_results": {"notes": ["The remaining notes are on the crystal's structure and ground state.", "The crystal's relaxation began in space group P2_1/c with 20 atoms in the primitive cell, and ended within 0.03 Å of the higher symmetry of space group C2/m.", "The ground state leaves out spin–orbit coupling, which is strong on Ru, and can change or remove the moments, and with them the order and any gap."]}, "run_times": {"this_property": ["Our DFT code, r²SCAN single point with Bader charges (20 atoms, 480 k-points, spin-polarised): 85 s on 16 vCPUs (AMD EPYC)."]}}